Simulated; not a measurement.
{"formula": "TbDyO2(CN2)", "space_group": "P3m1", "property": "refractive index and optical absorption", "method": {"name": "r²SCAN by independent particles, moved to HSE06's gap, without excitons, local fields, phonons or spin–orbit coupling", "program": "our DFT code", "known_error": "We have no test with 4f electrons held in the core, and in our tests on 54 other crystals with direct gaps over 1.2 eV, it missed the refractive index measured below the gap by 3% on average."}, "notes": ["The remaining notes are on the crystal's structure and ground state.", "Tb and Dy are calculated as trivalent, with their 4f electrons held in the core, so those moments and levels are left out. Their PAW files are pslibrary's, regenerated with an added f projector that was set by agreement with VASP.", "Tb's filled 4f level can really lie above the anions' bands, and narrow the gap greatly.", "The gap in r²SCAN is usually too narrow, unless a real 4f level lies inside it."], "structure": {"cell": {"a": 3.72, "c": 8.167}, "sites": [["Tb", "1a", 0, 0, 0], ["Dy", "1b", "1/3", "2/3", 0.3547], ["C", "1c", "2/3", "1/3", 0.6767], ["O", "1a", 0, 0, 0.2813], ["O", "1b", "1/3", "2/3", 0.076], ["N", "1c", "2/3", "1/3", 0.5265], ["N", "1c", "2/3", "1/3", 0.827]], "relaxed_in": "r²SCAN", "starting_structure": "a calculated one from the Open Quantum Materials Database"}, "values": {"refractive_index_at_long_wavelengths": 1.95, "electronic_permittivity": 3.82, "refractive_index_at_589_nm": 1.99, "refractive_index_at_589_nm_by_polarisation": {"across c": 1.87, "along c": 2.22}, "birefringence_at_long_wavelengths": 0.32, "birefringence_at_589_nm": 0.35, "abbe_number": 38, "onset_of_direct_absorption_at_1_per_μm_eV": 5.92, "onset_above_band_gap_eV": 0.75, "onset_of_direct_absorption_at_10_per_μm_eV": 6.27, "direct_absorption_at_589_nm_per_μm": 0, "efficiency_of_an_ideal_solar_cell_0.5_μm_thick_by_direct_absorption_percent": 0.0}, "ground_state": {"method": "r²SCAN", "program": "our DFT code", "energy_above_hull_meV_per_atom": 0, "magnetic_order_without_4f_moments": "none"}, "notes_on_the_results": {"notes": ["Every transition is moved up by 0.83 eV, which makes the least direct gap 5.17 eV, as in HSE06. That is also its band gap.", "The transition across r²SCAN's least direct gap, at Γ, is forbidden or nearly so: its Kane energy 2|p|²/m is under 0.01 eV. The first transition at that point whose mean Kane energy is 1 eV or more lies 0.83 eV higher.", "Direct absorption that is under 1 per μm, but can still matter in a thick piece, begins at the least direct gap of 5.17 eV.", "The polarisations' onsets lie close together: their spread, from where one reaches 1 per μm to where all do, is 0.07 eV.", "Up to 12 eV, the mean ε₂, smoothed by 0.1 eV, has peaks of 6.7 at 7.5 eV, 6.8 at 8.5 eV, 4.4 at 10.6 eV and 4.4 at 11.6 eV.", "Local fields, which are strong in a molecule or a molecular ion, would lower the index most along its bonds, and can halve the birefringence, though they hardly changed a carbonate's. The 4f electrons of Tb and Dy are held in the core, so every transition from or to them is missing, and the real crystal can absorb light below these onsets.", "The onsets share the error of HSE06's gap. In our tests on crystals other than halides to which it gave 4 to 6 eV, HSE06 missed 14 measured band gaps by 0.4 eV on average, nearly always too narrow, and 28 edges of absorption by as much, either way."]}, "run_times": {"this_property": ["Our DFT code, HSE06 single point with band energies (7 atoms, 75 k-points, bands at 5 k-points): 39 s on 16 vCPUs (Intel Xeon).", "Our DFT code, r²SCAN single point with independent-particle optics (7 atoms, 243 k-points, 56 bands, k·p interpolation between the k-points): 15 s on 4 vCPUs (AMD EPYC).", "Our DFT code, r²SCAN single point with independent-particle optics (7 atoms, 243 k-points, 1 k-point for the optics, 23 empty bands): 5 s on 4 vCPUs (AMD EPYC).", "Together these used 12 vCPU-minutes."]}}